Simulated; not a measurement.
{"formula": "KHfS2F", "space_group": "P2_1/m", "property": "point defect", "of": {"defect": "K vacancy"}, "method": {"name": "DD-RSH-CAM supercell at one k-point, with the atoms held where r²SCAN left them after a search in PBEsol, and corrected for its size", "program": "VASP 6.6.1, with our DFT code for the band gap and the permittivities, and pydefect 0.10.1 for the correction"}, "notes": ["Charges from +1 to −1 were calculated, in a supercell of 50 atoms whose images lie 10.3 Å apart. There, at one mean-value k-point, away from Γ, VASP relaxed six defect structures with PBEsol, and then, with r²SCAN, the best at each charge that the defect held. A relaxation stops, often at its first step in the second functional, once it is predicted to gain under 4 meV more in the first or 8 meV in the second, and that gain is counted. One that runs out of steps may have up to 50 meV left. The size correction (after Kumagai and Oba) uses a static permittivity of 6 to 27 by axis.", "The remaining notes are on the crystal's structure and ground state.", "The gap in r²SCAN is typically 20 to 30% too narrow, by our tests."], "caution": "Some of these results are doubtful; see the notes after them.", "structure": {"cell": {"a": 7.565, "b": 3.702, "c": 8.61, "beta": 107.87}, "sites": [["K", "2e", 0.203, 0.25, 0.3039], ["Hf", "2e", 0.3259, 0.25, 0.8231], ["S", "2e", 0.657, 0.25, 0.3662], ["S", "2e", 0.6822, 0.25, 0.9657], ["F", "2e", 0.0506, 0.25, 0.7591]], "relaxed_in": "r²SCAN", "starting_structure": "a guess, made by putting other elements into another crystal's structure, and relaxing or resizing it with learned potentials"}, "values": {"host_band_gap_eV": 3.7, "stable_charges": [0, -1], "further_charges_may_be_stable": true, "transition_levels": [{"charges": "0/-1", "above_valence_band_eV": 0.84, "below_conduction_band_eV": 2.86}]}, "ground_state": {"method": "r²SCAN", "program": "our DFT code", "energy_above_hull_meV_per_atom": 0, "magnetic_order": "none"}, "notes_on_the_results": {"notes": ["VASP then ran DD-RSH-CAM on two of the defect's structures and on the perfect cell, with the atoms held. Those are the states that were stable in r²SCAN or might become so, and the hybrid hasn't tested any other charge. The valence-band top is the perfect cell's highest level, moved by r²SCAN's step from its k-point to the true top, and the gap of 3.7 eV is DD-RSH-CAM's by our DFT code. These values leave out spin–orbit coupling, which hardly changes the ground state's gap. DD-RSH-CAM's share of exact exchange falls from 100% at short range to 24% at long range, which is the inverse of the crystal's electronic permittivity, and is half way between at 0.4 Å. Where a band edge is made of d levels whose shell isn't full, DD-RSH-CAM's gap can be far too wide: by 1 to 3 eV in the monoxides from MnO to NiO (Liu et al., 2020, J. Phys.: Condens. Matter 32, 015502). In our tests it is 0.7 eV too wide in TiO₂, whose shell is empty, and in LiCoO₂, whose cobalt has no moment, it is 6.5 eV where HSE06 gives 4.2.", "As the Fermi level rises through the gap, the defect's charge goes from 0 to −1. (0/−1) lies 0.84 eV above the valence-band top and 2.86 eV below the conduction-band bottom. No positive state was found to be stable in the gap (but no starting structure put a second hole into the first one's distortion).", "Counting from the valence-band top, the study from r²SCAN's energies, in HSE06's gap of 2.7 eV, has (0/−1) at 0.70 eV. That puts (0/−1) 2.04 eV below HSE06's conduction-band bottom. That study's energy at a charge of 0 isn't plain r²SCAN's, whose self-interaction tends to spread a carrier. The trapped hole's energy is taken from its orbital, as calculated in the same structure without that carrier.", "At a charge of −1, its 2 nearest F (at first 2.60 Å away) move about 0.05 Å outwards. At a charge of 0, with one unpaired electron and 83% of the atoms' spin on one S, its 2 nearest F (at first 2.60 Å away) move by under 0.05 Å on average.", "With self-interaction taken out, the study in r²SCAN traps a hole 0.70 eV from the valence-band top, at a charge of 0. Methods can differ by half an eV or more on such a carrier, even on one structure.", "The study in r²SCAN has these doubts, which the hybrid hasn't tested. With the Fermi level at the valence-band top, Hf on K's site and a distant vacancy of Hf together cost 1.3 eV less, so there this vacancy may turn into such a pair."], "on_the_method": {"known_error": "This sort of defect wasn't checked systematically, but donors' levels deeper than 0.1 eV were 0.4 eV from measured ones on average, and anion vacancies' 0.2 eV."}}, "run_times": {"this_property": ["Our DFT code, r²SCAN DFPT permittivity and Born charges with their ground state (10 atoms, 72 k-points, further k-points of its own for the field's response): 34 s on 16 vCPUs (AMD EPYC).", "Our DFT code, RPA@r²SCAN dielectric matrix at one q-point with its ground state (10 atoms, 3 k-points, 957 empty bands, 150 eV screening cutoff): 10 s on 16 vCPUs (AMD EPYC).", "Our DFT code, DD-RSH-CAM single point (10 atoms, 48 k-points): 2.0 min on 16 vCPUs (Intel Xeon).", "Our DFT code, DD-RSH-CAM's screened stand-in single point with band energies (10 atoms, 48 k-points, bands at 2 k-points): 1.8 min on 16 vCPUs (Intel Xeon).", "Our DFT code, r²SCAN single point (10 atoms, 36 k-points): 15 s on 4 vCPUs (Intel Xeon).", "Our DFT code, HSE06 single point with band energies (10 atoms, 48 k-points, bands at 2 k-points): 1.9 min on 16 vCPUs (Intel Xeon).", "Our DFT code, r²SCAN single point with band energies (10 atoms, 80 k-points, bands at 4 k-points): 20 s on 4 vCPUs (Intel Xeon).", "Our DFT code, r²SCAN DFPT Γ-point phonons, permittivity and Born charges with their ground state (10 atoms, 72 k-points, further k-points of its own for the field's response): 42 s on 16 vCPUs (AMD EPYC).", "pydefect, finite-size charge corrections, 12 runs: 2 to 3 s each on 4 vCPUs (Intel Xeon), summing to 26 s.", "Its runs, timed or not, include those on the perfect crystal, and the semilocal search for the defect's structures."]}}